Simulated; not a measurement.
{"formula": "Ag14AuTe", "space_group": "Amm2", "property": "Mössbauer parameters", "of": {"nucleus": "197Au"}, "method": {"name": "r²SCAN", "program": "dft", "known_error": "Those of linear gold(I) were 11 to 38% too small, and those of square-planar gold(III) up to 1.9 mm/s off, most of all where the measured one is near zero."}, "notes": ["Spin–orbit coupling is left out, which can move the gradients at and beside Au and Te. In our tests it moved some heavy elements' by next to nothing, and Bi's in Bi₂Se₃ by over half."], "values": {"sites": {"Au": {"isomer_shift_mm_per_s": null, "quadrupole_splitting_mm_per_s": -0.87, "Vzz_1e21_V_per_m2": -7.87, "asymmetry": 0.51, "Vzz_axis": "along c"}}}, "structure": {"cell": {"a": 9.608, "b": 5.892, "c": 10.167}, "sites": [["Ag", "2a", 0, 0, 0], ["Ag", "2a", 0, 0, 0.5004], ["Ag", "4c", 0.2413, 0, 0.1645], ["Ag", "4c", 0.2479, 0, 0.6671], ["Ag", "4d", 0, 0.2491, 0.75], ["Ag", "4e", 0.5, 0.2487, 0.0804], ["Ag", "8f", 0.2421, 0.2457, 0.9186], ["Au", "2b", 0.5, 0, 0.83], ["Te", "2b", 0.5, 0, 0.3304]], "relaxed_in": "r²SCAN", "starting_structure": "a calculated one from the Alexandria database"}, "ground_state": {"method": "r²SCAN", "program": "dft", "energy_above_hull_meV_per_atom": 63, "magnetic_order": "none"}, "notes_on_the_results": {"notes": ["The parameters are for atoms at rest. Velocities are for the γ ray of 77.3 keV. The splitting has the sign of eQVzz, for the ground level's tabulated quadrupole moment Q of +547 mb (Stone, IAEA, INDC(NDS)-0833, 2021).", "At Au the isomer shift comes out as +1.18 mm/s.", "At Au, a coarser mesh of k-points changes the quadrupole splitting by 0.11 mm/s.", "By Löwdin's projections in the DFT code, Au's d orbitals hold 9.78 electrons, and dxy + dx²−y² − (dxz + dyz)/2 − dz² is −0.01, with z along the axis of Vzz. These counts move charge from anions to cations, so they compare only between sites with like neighbours, and to about 0.03 electron. A positive imbalance makes Vzz more positive, but uneven p orbitals, which aren't counted, often outweigh it.", "The isomer shift is against a source in Pt, from the density at the nucleus by a straight line that is fitted to the measured shifts of 12 sites. It misses those by nearly a fifth of their range, so the shift isn't given as a value."]}, "run_times": {"this_property": ["r²SCAN single point with electric field gradients (16 atoms, 640 k-points): 3.4 min on 4 vCPUs (Intel Xeon).", "r²SCAN single point with electric field gradients on a coarser k-mesh as a check (16 atoms, 375 k-points): 3.3 min on 4 vCPUs (Intel Xeon).", "r²SCAN single point (16 atoms, 864 k-points): 92 s on 16 vCPUs (Intel Xeon).", "Together these used 52 vCPU-minutes."]}}